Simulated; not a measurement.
{"formula": "Sr2NiO4", "space_group": "Fd-3m", "property": "magnetic ground state among collinear orders", "method": {"name": "r²SCAN", "program": "dft", "known_error": "On oxides and halides that come out as metals without a U in our tests, it told rightly whether a magnet has a net moment or is an antiferromagnet in 25 of 44, and gave moments to 32 of 38 that have no magnetic order. Its competing phases and elements may have used any of our builds. Put on one zero, their energies agreed within 0.13 meV per atom in nine of ten, but about one magnetic run in fifty ended in another state."}, "notes": ["The moments are spins alone, and a site's is that within a sphere whose radius is about 0.4 of its atom's shortest bond.", "Without a U, r²SCAN can turn an insulating oxide or halide with moments into a metal.", "r²SCAN can give a metal moments that are too large, or that the real one lacks, and can choose the wrong order."], "caution": "Some of these results are doubtful; see the notes after them.", "values": {"magnetic_order": "ferromagnetic", "kind_of_order_is_decided_in_this_method": true, "net_moment_μB_per_formula_unit": 4.0, "magnetisation_T": 0.44, "site_moments_μB": {"Ni": 2.03, "O": 0.39}, "spin_polarisation_at_fermi_level_percent": -100, "whole_band_gap_of_the_insulating_spin_eV": 2.66, "list_of_orders": [{"order": "parallel spins", "energy_meV_per_magnetic_atom": 0}, {"order": "spins opposed in 1/4 of the Ni–Ni pairs at 4.11 Å", "energy_meV_per_magnetic_atom": 8.8}, {"order": "spins opposed in half of the Ni–Ni pairs at 4.11 Å", "energy_meV_per_magnetic_atom": 38}, {"order": "spins opposed in 3/4 of the Ni–Ni pairs at 4.11 Å", "energy_meV_per_magnetic_atom": 45}, {"order": "spins opposed in all of the Ni–Ni pairs at 4.11 Å", "energy_meV_per_magnetic_atom": 80}]}, "structure": {"origin_choice": 2, "cell": {"a": 9.485}, "sites": [["Sr", "16c", 0, 0, 0], ["Ni", "8b", 0.375, 0.375, 0.375], ["O", "32e", 0.2626, 0.2626, 0.2626]], "relaxed_in": "r²SCAN", "starting_structure": "a calculated one from the Open Quantum Materials Database"}, "ground_state": {"method": "r²SCAN", "program": "dft", "energy_above_hull_meV_per_atom": 452}, "notes_on_the_results": {"notes": ["By their coarse meshes of k-points, the list's energies can be several meV off.", "The polarisation is averaged over about 0.1 eV, and is negative since it favours the minority spin.", "Another structure of this formula, one built by analogy with a form of Sr₂FeO₄, in space group I4/mmm, lies 396 meV per atom below the crystal.", "This is the lowest state found from 14 collinear starts. The list's distances and energies, per Ni, are from rougher runs with fewer k-points, on the structure relaxed from parallel spins. With the two compared states relaxed and with the full k-points, the best other state lies 7.2 meV per Ni higher. The list leaves out the state without moments, which lies at +1193.", "The Ni ions lie on a symmetry axis and, by a rough count from the net moment, may have their d level partly filled. Uniform strains that split it led to no clearly lower state, but no run started from a Jahn–Teller distortion that alternates from ion to ion. So r²SCAN could have missed a gap that needs such a distortion, or an order of the orbitals or charges.", "It is a half-metal, with its gap in the majority spin."]}}